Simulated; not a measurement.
{"film": "amorphous InGaZnO₄ of low density (5.24 g/cm³)", "defect": "an oxygen vacancy", "method": "Plane-wave PAW DFT in VASP 6.6.1, with the potentials In_d, Ga_d_GW, Zn, O and H, at 450 eV, in a periodic amorphous cell of about 72 metal atoms, made self-consistent at the one k-point (¼, ¼, ¼). Each run begins with a rough one in PBEsol, which in a charged cell gives a BRMIX warning, as it starts from neutral atoms. Every run is a single point at a structure that r²SCAN relaxed in our DFT code, in a cell that a learned potential had quenched. A defect's structure is a minimum from a search about one site. It needn't be the lowest there, nor its charge the stable one. The cell has one defect for about 100 O, and a uniform background cancels any charge. Its O are matched to the perfect film's by the least movement, which also names any vacant site, and a distance from the defect is from the nearest of that site and its H. The O K edge is the absorption of X-rays by one O's 1s electron, in the dipole approximation, as the mean of three polarisations. The cell is made self-consistent, without spin, with a whole 1s electron or half of one taken from that O and from the cell, in the meta-GGA r²SCAN or LAK. With that density held, the empty levels are found at four special k-points. A line's energy is its level, plus the cost in total energy of the whole hole in the same functional, plus one constant for each method, which puts crystalline ZnO's highest peak at 537.6 eV, the median of seven published spectra, which span 1.1 eV. Lines are Gaussians, 1 eV wide at half height, and there are no vibrations or excitations of a second electron. Everything is for 528 to 548 eV. The edge is where the cross-section first reaches 0.25 Mb, the mean energy is weighted by it, and a peak is a maximum that stands out by 3% of the highest. An initial-state shift is the depth of r²SCAN's 1s level with no hole, less the mean in the perfect cell. For that, the levels of the half of the atoms that lie furthest from the defect are aligned with the perfect cell's. The O is the hydroxyl's, or at a vacancy the one within 4 Å whose level the vacancy changes most, up or down. It's compared with the O at the same site of the perfect film. A film's spectrum would be the mean over all its O. In, Ga and Zn count as bonded to O within 2.65, 2.35 and 2.5 Å, and to H within 2.45, 2.2 and 2.25, and H to O within 1.3.", "film's_making": "The film is modelled by 8 cubic, periodic and stoichiometric cells of 168 atoms, with no surface and no hydrogen of their own. A learned potential cooled each from a melt, at 10 K/ps from 1,900 to 700 K, in a swollen box that it then released, which left it less dense, with wider voids. r²SCAN relaxed the cells to zero pressure, though a cube keeps a shear stress of about 1 GPa, and aged them: it put a vacancy (neutral, and +2) or a proton at each O, or a hydride beside each metal atom, relaxed, undid that and relaxed again, and kept any form that was over 0.04 eV lower with no O–O or metal–metal bond. A wider search can still find lower ones. A sputtered or ALD film isn't made so, and its structure may differ.", "known_errors": "At three sites in r²SCAN with a whole hole, a 3×3×3 mesh in place of the four k-points changed the cross-section by 1% on average, and moved the edge and peaks by at most 0.1 eV, though a faint peak can come or go. No larger cell was tried, and no second code has repeated a spectrum.", "lab_check": "Six measured peaks of crystalline β-Ga₂O₃, In₂O₃ and Mg(OH)₂ were compared with our nearest ones. On the scale that we had fixed beforehand, from the highest peaks of ZnO and MgO, r²SCAN's with a whole hole were 1.0 eV off on average, or 30% of the peaks' spacing, which misses our bar of 15%. That matched different peaks of MgO, so after seeing the spectra we set the scale here on ZnO alone. On it the miss is 0.5 eV (15%) with a whole hole in either functional, which is no fresh test. Half a hole does as well on the oxides, but gives no separate first peak in the hydroxide. The heights weren't checked, and we found no measured spectrum of a film like these or of a defect.", "series": "O K edges: oxygen vacancies in amorphous InGaZnO₄ of low density (5.24 g/cm³)", "cell": {"name": "cell 8, site 75", "atoms_with_no_defect": "In24 Ga24 Zn24 O96", "side_Å": 13.34, "film's_density_g/cm³": 5.24}, "charge": "0", "metals_about_the_vacant_site_in_the_perfect_film": "Ga2Zn", "atoms_within_4_Å_of_the_defect_or_described_below,_by_their_numbers_in_this_cell,_xyz_in_Å": "the vacant site: 0.00 0.00 0.00; Ga 28: -0.45 -0.49 -1.14; Ga 25: 1.25 -0.18 0.73; O 162: -2.34 -0.33 -0.79; O 138: -0.04 0.32 -2.76; O 108: 1.05 -0.64 2.51; O 150: -0.21 -2.34 -1.64; O 75: 2.48 -1.51 -0.07; O 137: -1.76 2.41 0.15; O 157: 2.62 1.15 1.06; Zn 71: -2.81 0.98 0.98; O 145: -2.92 -0.15 2.52; Ga 30: 1.54 -2.96 -1.95; In 2: 1.97 0.32 -3.34", "O": "atom 138", "is": "the most changed O within 4 Å", "neighbours_(and_how_many_O_each_metal_has)": "Ga at 1.86 Å (3 O), Zn at 1.99 Å (4 O), In at 2.09 Å (5 O)", "from_the_defect_Å": 2.78, "in_the_perfect_film": "Ga at 1.81 Å (4 O), Zn at 2.01 Å (4 O), In at 2.08 Å (5 O)", "moved_from_there_Å": 0.32, "initial-state_shift_in_r²SCAN_eV": -0.41, "of_which_the_change_from_the_perfect_film_eV": -0.21, "absorption_in_the_perfect_film": {"cross-section_in_Mb_at_every_0.5_eV_from_528_eV": {"r²SCAN, whole hole": "0.00 0.00 0.00 0.00 0.00 0.03 0.10 0.21 0.31 0.46 0.64 0.82 0.98 1.03 0.94 0.81 0.73 0.74 0.73 0.62 0.65 0.69 0.58 0.51 0.54 0.48 0.40 0.40 0.47 0.51 0.48 0.41 0.38 0.38 0.38 0.40 0.40 0.38 0.35 0.35 0.37", "r²SCAN, half a hole": "0.00 0.00 0.00 0.00 0.01 0.04 0.11 0.21 0.32 0.43 0.53 0.69 0.91 1.04 1.01 0.89 0.85 0.90 0.85 0.79 0.89 0.85 0.74 0.74 0.67 0.55 0.51 0.56 0.63 0.63 0.55 0.48 0.45 0.45 0.47 0.48 0.46 0.43 0.41 0.42 0.44", "LAK, whole hole": "0.00 0.00 0.00 0.00 0.01 0.04 0.12 0.22 0.34 0.51 0.68 0.87 1.05 1.05 0.89 0.73 0.67 0.69 0.68 0.62 0.66 0.62 0.50 0.49 0.50 0.43 0.36 0.39 0.47 0.49 0.45 0.39 0.38 0.38 0.39 0.41 0.40 0.35 0.33 0.35 0.37"}, "peaks_in_eV_(and_Mb)": {"r²SCAN, whole hole": "534.4 (1.03), 536.7 (0.76), 538.4 (0.70), 542.5 (0.51), 545.8 (0.41)", "r²SCAN, half a hole": "534.6 (1.05), 536.6 (0.90), 538.1 (0.90), 542.2 (0.64), 545.4 (0.48)", "LAK, whole hole": "534.2 (1.07), 538.1 (0.67), 542.4 (0.50)"}, "edge_eV": {"r²SCAN, whole hole": 531.71, "r²SCAN, half a hole": 531.7, "LAK, whole hole": 531.65}, "mean_energy_eV": {"r²SCAN, whole hole": 538.6, "r²SCAN, half a hole": 538.92, "LAK, whole hole": 538.5}}, "absorption_with_the_defect": {"cross-section_in_Mb_at_every_0.5_eV_from_528_eV": {"r²SCAN, whole hole": "0.00 0.00 0.00 0.00 0.01 0.06 0.17 0.31 0.41 0.49 0.67 0.92 1.03 0.91 0.77 0.70 0.64 0.59 0.61 0.67 0.67 0.61 0.55 0.59 0.59 0.50 0.43 0.42 0.41 0.42 0.43 0.44 0.45 0.43 0.39 0.36 0.35 0.34 0.35 0.36 0.35", "r²SCAN, half a hole": "0.00 0.00 0.00 0.01 0.04 0.09 0.18 0.32 0.42 0.49 0.65 0.88 1.01 0.97 0.94 0.91 0.79 0.66 0.63 0.70 0.79 0.78 0.78 0.81 0.74 0.63 0.55 0.51 0.51 0.51 0.52 0.54 0.53 0.50 0.46 0.43 0.40 0.40 0.40 0.38 0.39", "LAK, whole hole": "0.00 0.00 0.00 0.00 0.02 0.08 0.19 0.32 0.42 0.52 0.75 0.98 1.01 0.87 0.72 0.66 0.62 0.58 0.61 0.64 0.62 0.56 0.53 0.55 0.53 0.45 0.41 0.41 0.41 0.43 0.44 0.44 0.44 0.42 0.38 0.35 0.34 0.34 0.35 0.34 0.35"}, "peaks_in_eV_(and_Mb)": {"r²SCAN, whole hole": "533.9 (1.04), 537.8 (0.68), 539.7 (0.61), 543.9 (0.45)", "r²SCAN, half a hole": "534.0 (1.01), 538.1 (0.80), 539.4 (0.81), 543.6 (0.54)", "LAK, whole hole": "533.8 (1.03), 537.5 (0.64)"}, "edge_eV": {"r²SCAN, whole hole": 531.28, "r²SCAN, half a hole": 531.25, "LAK, whole hole": 531.22}, "mean_energy_eV": {"r²SCAN, whole hole": 538.51, "r²SCAN, half a hole": 538.69, "LAK, whole hole": 538.42}}, "change_from_the_perfect_film_eV": {"edge": {"r²SCAN, whole hole": -0.43, "r²SCAN, half a hole": -0.45, "LAK, whole hole": -0.43}, "mean energy": {"r²SCAN, whole hole": -0.08, "r²SCAN, half a hole": -0.23, "LAK, whole hole": -0.08}}, "run_times": ["r²SCAN ground state, with core levels and field gradients, in VASP, 2 runs (167 to 168 atoms): 573 to 1,527 s each on 16 vCPUs (AMD EPYC).", "r²SCAN single point with a core hole, and its absorption at that density, in VASP, 2 runs (167 to 168 atoms): 1,201 to 3,142 s each on 16 vCPUs (AMD EPYC).", "r²SCAN single point with half a core hole, and its absorption at that density, in VASP, 2 runs (167 to 168 atoms): 2,638 to 3,712 s each on 16 vCPUs (AMD EPYC, Intel Xeon).", "LAK single point with a core hole, and its absorption at that density, in VASP, 2 runs (167 to 168 atoms): 1,878 to 3,322 s each on 16 vCPUs (AMD EPYC, Intel Xeon).", "LAK ground state, with core levels and field gradients, in VASP, 2 runs (167 to 168 atoms): 678 to 772 s each on 16 vCPUs (AMD EPYC, Intel Xeon)."]}